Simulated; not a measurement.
{"material": "amorphous SiO₂/largely crystalline HfO₂ with an oxide layer of 75% Al and 25% Po", "family": "dipole layers between amorphous silica and largely crystalline hafnia", "design": {"dopant": "Po", "codopant": "Al", "share": 75}, "added_cations_1e14_per_cm2": {"Al": 5.44, "Po": 1.81}, "method": "Learned potentials made this structure. NEP89 quenched the two films, and PET-MAD relaxed them, and then, with every mass set to 25 u, melted the middle of the stack at 5000 K, held it at 3200 K for 4.5 ps, cooled it to 1400 K in 9 ps and then to 100 K, and relaxed it. r²SCAN at 500 eV (PAW, Γ point, dipole correction) then relaxed it for up to 12 steps, towards 0.12 eV/Å. Atoms tagged 0 stayed where the potentials put them, and those tagged 2 moved as one body. The undoped stacks' and crystalline oxides' values were calculated beforehand in the DFT code, with the same PAW files. A threshold shift is the vacuum step of a blank, which is the same stack with a layer of HfO₂, less this stack's.", "check_against_measurements": "This method missed its check: for six elements, differences between mean shifts were 0.32 V off, where 0.25 was allowed and predicting no change gives 0.44. That supports a large change's direction, and not its size. The other quantities are unchecked. Measured with Al alone, in other stacks: +40 mV for each 10¹⁴/cm² (Suarez-Segovia et al., IEEE Electron Device Letters), and +0.12 V for 0.56 nm of its oxide (Zheng et al., IEEE Transactions on Electron Devices, 2022). No measured shift was compared for Po.", "limits": "There is no silicon channel, gate metal or fixed charge, and the layer was put at the interface by hand. The potentials have no explicit long-range electrostatics. PET-MAD's energies favour large dipoles more than r²SCAN's do, so it probably exaggerates differences between layers. The slab's free faces can set its gap. The melt's height is fixed by an assumed volume for each oxide, which the added thickness mostly repeats.", "note": "This is one small glass. Its step scatters from glass to glass by 0.6 to 1.2 V, depending on the layer, so only the mean of many is a prediction. A state's shares are as the DFT code divides it among the atoms, and another division would give other shares.", "zero_of_the_shifts": "The blank only adds HfO₂ to HfO₂, which should shift nothing, yet its vacuum step lies 0.26 ± 0.05 V from that of the stack with no layer, for an unknown cause. So the zero of these shifts is unsure by about that much, and those from the blank were mostly more negative than the measured ones.", "threshold_shift_of_all_cells_V": {"mean": -0.368, "standard_error": 0.079, "cells": 126, "mean_from_the_stack_with_no_layer": -0.106}, "r2SCAN": {"vacuum_step_hafnia_less_silica_eV": -0.331, "slab_gap_eV": 3.623, "highest_filled_state_shares": {"O": 0.95, "Si": 0.0, "Hf": 0.05, "Al": 0.0, "Po": 0.0}, "lowest_empty_state_shares": {"O": 0.49, "Si": 0.03, "Hf": 0.05, "Al": 0.01, "Po": 0.43}, "threshold_shift_V": -0.771, "largest_force_left_eV_per_angstrom": 0.075, "dopants": {"Al": {"effective_coordination_number": 3.95, "oxygen_bond_angstrom": 1.775, "share_of_its_oxygens_on_Si": 0.32, "share_of_its_oxygens_on_Hf": 0.58}, "Po": {"effective_coordination_number": 3.42, "oxygen_bond_angstrom": 2.067, "share_of_its_oxygens_on_Si": 0.29, "share_of_its_oxygens_on_Hf": 0.57}}, "Si_O_Si_bridges": 44, "oxygens_on_one_Si": 8, "O_O_bonds": 0}, "structure_from_the_learned_potentials": {"cell_angstrom": [10.5, 10.5, 29.0], "elements": "O Si O Si O O Si Si O Si O Si O O O O Si O O O O Si Si O O O Si O O O O O Si O O O O Si O O O O Si O O Si Si Si O O O Si O O Si O O O O O O Si Si O O O O O Si Si Si Si O O O O O Hf O Hf O Hf O O O O Hf O O O Hf O O O Hf Hf O O O O O Hf O O O Hf O O O O O Hf Hf Hf Hf Hf Hf O O Hf O O O O Hf Hf O Hf O O Hf O Hf O O O O Hf Hf Hf O O O O O O Al O Po Al O Al O O Al O O Al O O O Al O Po O", "tags": "110001111000001110101000011001101010100010010100000011001001111111111100121211121111221212211211111221221222122112122122212212122222111122121211111111111111111111111", "positions_angstrom": [[0.401, 8.68, 12.941], [6.668, 1.875, 11.27], [5.775, 4.204, 5.642], [0.482, 7.724, 6.285], [7.397, 4.171, 7.652], [2.883, 3.683, 10.031], [5.538, 9.79, 10.784], [1.975, 8.894, 12.583], [5.778, 3.04, 12.03], [7.151, 4.893, 6.205], [1.87, 5.605, 8.52], [2.647, 4.184, 8.531], [4.549, 8.046, 6.543], [10.038, 4.964, 7.516], [6.802, 2.428, 9.742], [6.3, 5.594, 10.96], [6.198, 6.907, 10.007], [0.224, 9.252, 5.741], [7.649, 7.611, 9.736], [6.677, 8.81, 7.656], [5.758, 0.574, 11.829], [1.114, 0.074, 6.193], [10.056, 5.0, 5.885], [2.691, 8.866, 8.446], [0.391, 0.531, 7.561], [4.277, 3.84, 14.388], [2.801, 4.043, 11.597], [0.072, 7.45, 7.86], [1.223, 1.496, 5.412], [10.324, 6.003, 10.067], [0.39, 1.708, 12.039], [8.544, 4.627, 5.381], [2.715, 9.653, 9.861], [0.797, 4.043, 5.405], [2.928, 2.47, 12.225], [3.434, 2.932, 5.696], [6.89, 10.156, 9.96], [5.918, 7.465, 7.174], [4.088, 4.281, 7.795], [10.306, 6.548, 5.403], [3.013, 8.145, 13.508], [8.363, 1.619, 7.746], [0.286, 5.98, 8.541], [9.674, 3.676, 10.827], [2.669, 10.062, 6.246], [9.833, 2.436, 15.1], [9.507, 0.617, 8.369], [7.537, 9.067, 9.001], [5.611, 6.534, 8.466], [2.092, 7.518, 6.233], [8.942, 9.605, 8.474], [4.738, 3.371, 6.599], [10.215, 7.896, 17.51], [9.76, 1.206, 9.832], [7.131, 2.637, 8.136], [1.788, 3.089, 7.658], [9.415, 5.744, 12.492], [5.706, 2.26, 7.369], [6.842, 6.506, 6.237], [6.672, 4.887, 13.55], [4.241, 10.183, 9.972], [9.609, 2.112, 11.136], [5.708, 4.694, 12.182], [5.466, 8.142, 10.888], [4.084, 4.931, 12.064], [2.253, 8.581, 10.985], [2.291, 0.002, 12.71], [1.967, 0.593, 10.214], [1.898, 1.2, 11.745], [10.329, 5.069, 11.39], [1.808, 2.898, 6.021], [3.081, 8.616, 6.881], [9.922, 3.24, 16.474], [1.973, 9.011, 23.615], [8.66, 1.238, 15.207], [5.473, 9.009, 23.611], [3.603, 0.584, 17.587], [0.112, 6.92, 19.396], [8.972, 8.035, 19.772], [3.724, 2.611, 23.177], [5.306, 4.984, 16.354], [3.706, 1.182, 19.455], [5.206, 7.763, 18.979], [2.173, 2.482, 19.506], [3.726, 4.081, 21.786], [7.225, 4.08, 21.795], [5.844, 4.306, 18.272], [1.982, 6.568, 23.56], [1.873, 5.362, 20.016], [0.223, 4.084, 21.799], [7.222, 2.607, 23.182], [0.697, 0.375, 17.618], [7.555, 3.24, 18.998], [8.972, 6.567, 23.567], [3.532, 6.63, 19.477], [0.353, 1.168, 19.457], [5.504, 0.122, 19.922], [2.005, 7.754, 19.045], [0.175, 5.432, 17.954], [1.977, 3.76, 23.607], [7.227, 1.354, 21.596], [3.354, 4.805, 15.967], [3.731, 6.609, 21.601], [0.215, 1.358, 21.601], [1.382, 4.746, 11.902], [5.476, 5.198, 22.083], [0.221, 9.329, 21.802], [7.226, 6.607, 21.605], [7.44, 5.69, 17.938], [3.722, 9.329, 21.795], [8.971, 3.758, 23.615], [8.965, 4.251, 17.903], [1.577, 4.029, 18.464], [3.724, 7.86, 23.188], [2.276, 1.05, 16.105], [0.223, 7.862, 23.195], [8.973, 5.199, 22.091], [1.994, 0.046, 20.035], [5.474, 1.315, 23.547], [7.223, 7.859, 23.191], [3.722, 1.354, 21.596], [8.934, 0.52, 19.836], [7.225, 9.326, 21.797], [5.474, 6.565, 23.561], [8.655, 7.747, 16.115], [0.222, 2.611, 23.185], [3.506, 5.093, 18.082], [5.474, 10.443, 22.078], [0.225, 6.61, 21.61], [8.971, 9.01, 23.619], [1.972, 10.446, 22.084], [5.47, 3.757, 23.608], [7.393, 6.953, 19.504], [2.297, 3.194, 16.66], [2.515, 6.47, 15.63], [8.973, 5.491, 19.931], [1.971, 1.319, 23.552], [8.971, 10.447, 22.085], [7.105, 1.344, 19.382], [1.976, 5.2, 22.085], [5.132, 2.59, 19.003], [8.969, 1.316, 23.558], [10.305, 3.045, 18.985], [5.538, 5.436, 19.921], [7.222, 3.454, 16.44], [7.289, 8.283, 17.487], [0.687, 9.242, 16.967], [2.142, 9.376, 15.994], [9.452, 9.97, 13.813], [4.502, 2.177, 13.815], [0.654, 1.525, 14.846], [3.093, 8.074, 15.242], [6.906, 0.777, 17.425], [9.313, 3.453, 13.952], [8.644, 5.061, 13.873], [6.092, 2.155, 14.635], [10.022, 9.279, 15.603], [6.067, 3.978, 15.089], [8.014, 8.647, 14.34], [4.734, 8.188, 15.917], [8.664, 5.961, 15.351], [7.172, 1.724, 15.987], [3.585, 1.077, 14.716], [5.431, 9.232, 17.487], [8.182, 1.705, 11.842]]}, "structure_after_r2SCAN": {"cell_angstrom": [10.5, 10.5, 29.0], "elements": "O Si O Si O O Si Si O Si O Si O O O O Si O O O O Si Si O O O Si O O O O O Si O O O O Si O O O O Si O O Si Si Si O O O Si O O Si O O O O O O Si Si O O O O O Si Si Si Si O O O O O Hf O Hf O Hf O O O O Hf O O O Hf O O O Hf Hf O O O O O Hf O O O Hf O O O O O Hf Hf Hf Hf Hf Hf O O Hf O O O O Hf Hf O Hf O O Hf O Hf O O O O Hf Hf Hf O O O O O O Al O Po Al O Al O O Al O O Al O O O Al O Po O", "tags": "110001111000001110101000011001101010100010010100000011001001111111111100121211121111221212211211111221221222122112122122212212122222111122121211111111111111111111111", "positions_angstrom": [[0.053, 8.844, 12.785], [6.625, 1.888, 11.25], [5.775, 4.204, 5.642], [0.482, 7.724, 6.285], [7.397, 4.171, 7.652], [2.795, 3.649, 10.033], [5.495, 9.807, 10.766], [1.654, 8.897, 12.513], [5.771, 3.105, 11.882], [7.151, 4.893, 6.205], [1.87, 5.605, 8.52], [2.647, 4.184, 8.531], [4.549, 8.046, 6.543], [10.038, 4.964, 7.516], [6.818, 2.407, 9.715], [6.246, 5.632, 10.963], [6.177, 6.932, 10.011], [0.224, 9.252, 5.741], [7.638, 7.622, 9.75], [6.677, 8.81, 7.656], [5.746, 0.572, 11.799], [1.114, 0.074, 6.193], [10.056, 5.0, 5.885], [2.691, 8.866, 8.446], [0.391, 0.531, 7.561], [3.796, 3.855, 14.338], [2.7, 4.026, 11.598], [0.072, 7.45, 7.86], [1.223, 1.496, 5.412], [10.3, 5.986, 10.067], [0.331, 1.766, 12.024], [8.544, 4.627, 5.381], [2.621, 9.645, 9.863], [0.797, 4.043, 5.405], [2.851, 2.428, 12.231], [3.434, 2.932, 5.696], [6.821, 10.163, 9.894], [5.918, 7.465, 7.174], [4.088, 4.281, 7.795], [10.306, 6.548, 5.403], [2.558, 8.046, 13.482], [8.363, 1.619, 7.746], [0.286, 5.98, 8.541], [9.563, 3.675, 10.782], [2.669, 10.062, 6.246], [9.368, 2.328, 15.079], [9.507, 0.617, 8.369], [7.537, 9.067, 9.001], [5.611, 6.534, 8.466], [2.092, 7.518, 6.233], [8.942, 9.605, 8.474], [4.738, 3.371, 6.599], [9.671, 7.82, 17.478], [9.739, 1.197, 9.833], [7.131, 2.637, 8.136], [1.788, 3.089, 7.658], [9.266, 5.671, 12.504], [5.706, 2.26, 7.369], [6.842, 6.506, 6.237], [6.391, 4.879, 13.576], [4.141, 10.168, 10.043], [9.54, 2.116, 11.121], [5.599, 4.697, 12.121], [5.443, 8.162, 10.876], [3.983, 4.929, 11.998], [2.019, 8.585, 10.925], [2.16, -0.036, 12.65], [1.887, 0.609, 10.168], [1.791, 1.175, 11.702], [10.215, 5.048, 11.392], [1.808, 2.898, 6.021], [3.081, 8.616, 6.881], [9.446, 3.086, 16.478], [1.392, 8.895, 23.573], [8.134, 1.189, 15.09], [4.892, 8.893, 23.569], [3.069, 0.389, 17.592], [-0.458, 6.816, 19.368], [8.393, 7.924, 19.724], [3.143, 2.496, 23.135], [4.792, 4.87, 16.346], [3.138, 1.07, 19.438], [4.63, 7.69, 18.94], [1.607, 2.373, 19.416], [3.145, 3.965, 21.744], [6.645, 3.964, 21.753], [5.292, 4.202, 18.259], [1.401, 6.452, 23.517], [1.313, 5.25, 19.967], [-0.358, 3.968, 21.756], [6.642, 2.491, 23.139], [0.15, 0.282, 17.593], [6.985, 3.136, 18.952], [8.392, 6.451, 23.524], [2.962, 6.541, 19.446], [-0.22, 1.092, 19.428], [4.945, 0.014, 19.866], [1.435, 7.662, 19.025], [-0.391, 5.34, 17.915], [1.396, 3.644, 23.565], [6.646, 1.239, 21.553], [2.83, 4.735, 15.945], [3.151, 6.493, 21.559], [-0.365, 1.242, 21.558], [1.265, 4.689, 11.915], [4.895, 5.082, 22.041], [-0.36, 9.214, 21.759], [6.645, 6.492, 21.562], [6.877, 5.585, 17.905], [3.141, 9.213, 21.752], [8.39, 3.642, 23.573], [8.411, 4.152, 17.86], [1.012, 3.941, 18.413], [3.144, 7.744, 23.146], [1.741, 0.966, 16.163], [-0.358, 7.747, 23.152], [8.392, 5.083, 22.049], [1.414, -0.047, 19.994], [4.894, 1.199, 23.505], [6.643, 7.744, 23.149], [3.141, 1.238, 21.553], [8.359, 0.424, 19.777], [6.645, 9.211, 21.754], [4.894, 6.449, 23.518], [8.162, 7.69, 16.058], [-0.359, 2.495, 23.143], [2.929, 5.034, 18.021], [4.894, 10.327, 22.036], [-0.355, 6.494, 21.567], [8.39, 8.894, 23.577], [1.391, 10.33, 22.042], [4.89, 3.641, 23.566], [6.823, 6.84, 19.475], [1.78, 3.099, 16.602], [1.958, 6.367, 15.56], [8.401, 5.386, 19.885], [1.391, 1.203, 23.51], [8.391, 10.331, 22.042], [6.543, 1.242, 19.337], [1.396, 5.084, 22.043], [4.547, 2.478, 18.936], [8.389, 1.2, 23.516], [9.74, 2.97, 18.973], [4.956, 5.331, 19.877], [6.776, 3.395, 16.366], [6.736, 8.18, 17.378], [0.175, 9.142, 16.951], [1.615, 9.273, 15.964], [9.025, 9.924, 13.788], [3.936, 2.16, 13.915], [0.135, 1.338, 14.813], [2.562, 7.973, 15.217], [6.382, 0.715, 17.358], [9.004, 3.394, 13.921], [8.389, 5.016, 13.865], [5.573, 2.141, 14.591], [9.536, 9.225, 15.567], [5.615, 3.968, 15.052], [7.609, 8.545, 14.225], [4.173, 8.083, 15.929], [8.318, 5.884, 15.353], [6.671, 1.668, 15.928], [3.082, 1.034, 14.808], [4.896, 9.134, 17.452], [8.133, 1.67, 11.824]]}, "run_times": ["melt and quench of 2 cells with the learned potential PET-MAD, 64 runs (165 atoms): 3,810 to 7,407 s each on 4 vCPUs (AMD EPYC).", "r²SCAN relaxation, 127 runs (165 atoms): 298 to 1,766 s each on 16 vCPUs (AMD EPYC, Intel Xeon).", "HSE06 single point, 4 runs (165 atoms): 636 to 881 s each on 16 vCPUs (AMD EPYC, Intel Xeon)."]}